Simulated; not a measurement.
{"fragment": "CH", "formula": "CH", "face": "Rh(100)", "about": "Part of a network of reactions for the thermal atomic layer deposition of Rh on itself. The slab was cut from the crystal at rev-vdW-DF2's lattice (a = 3.811 Å), and is 7.6 Å thick, with its lowest 60% of atoms held. In rev-vdW-DF2 its surface energy is 14% above that of the lowest face that was tried, (111). In rev-vdW-DF2's tests of this slab with Cl, CO and an adatom, a finer k-mesh than the energies' moved an energy of adsorption by up to 0.01 eV (0.6%), a wider cell (where the site was the same) by 0.007 eV (0.4%), and more held layers by 0.02 eV (1.1%), where the percentages are of those energies' mean size.", "method": "Plane-wave PAW DFT. rev-vdW-DF2 made the structures and vibrations, from starts that learned potentials proposed, and r²SCAN+rVV10, optB88-vdW and RPBE are single points on those structures. optB88-vdW is close kin to rev-vdW-DF2, so their agreement shows little, and RPBE has no dispersion, so it binds large fragments too weakly. A star marks what is adsorbed. Each fragment is alone in its cell on a clean face, where a film that grows is crowded and rough. Energies are electronic, with no zero-point energy unless they say so. The slab is Rh80, with its lowest 48 atoms held, in a cell of 1.16 nm² by 22.5 Å, with a dipole correction. Its k-mesh is 2×2 shifted for structures and 3×3 for energies, which are extrapolated from a Gaussian smearing of 0.2 eV. Each energy had a search for lower electronic states. rev-vdW-DF2's also tested for a magnet, and the other methods have spin only where it found one. Free molecules and solids were relaxed in rev-vdW-DF2 too, in cells and meshes of their own, and each method has one cutoff for them and the slab. Atoms count as bonded within 1.22 times the sum of their covalent radii plus 0.1 Å, and hollows of different stacking aren't told apart. Wavenumbers are with the slab held still, so by the reduced mass the stretch of a bond to one of its atoms is too low, by up to about half where that atom is much the lighter.", "search": "The learned potential PET-MAD relaxed 32 starts, which were made by docking it at random sites. It then tried 16 changes to the lowest. Another learned potential relaxed 48 more starts. DFT relaxed 2 of the proposed structures.", "known_errors": ["Against 9 binding energies of H, O and small molecules on Ru, Rh and Ir, derived from measurements, the mean absolute error was 0.33 eV (29% of the mean size) in rev-vdW-DF2, 0.49 (43%) in r²SCAN+rVV10, 0.33 (29%) in optB88-vdW and 0.29 (25%) in RPBE. In rev-vdW-DF2, all of them were too strong. RPBE's error is mostly that of NH₃ and two alkanes, which it binds too weakly or not at all. In rev-vdW-DF2, 7 differences between them of over 0.2 eV (0.61 on average) were 25% off, and 100% had the right sign. So rev-vdW-DF2 missed our pass mark (0.2 eV and 25%, with differences under 50% off and 85% right in sign). Trends between faces are barely tested. No measured case had a halogen, a precursor or a large ligand, or was on Mo or a compound.", "A random 75 early fragments were searched again, about three times as hard and from another seed. In rev-vdW-DF2 that found a state over 0.1 eV lower (3% of a mean formation energy) in 6 of them, by at most 0.8 eV. The larger ones among them had had about 50 to 65 starts on PET-MAD, where later ones have 112."], "formation_energy_eV": {"reaction": "CH4(g) → CH* + 1.5 H2(g)", "rev-vdW-DF2": 0.31, "r²SCAN+rVV10": 0.29, "optB88-vdW": 0.41, "RPBE": 0.75, "range": "0.46 eV, 105% of their mean size (0.12 eV without RPBE)", "signs": "agree"}, "in_rev-vdW-DF2": {"bonded": "C to 4 Rh", "bonds_to_the_slab_Å": {"C1–Rh(s)": [2.09, 2.09, 2.09, 2.09]}, "own_bonds_Å": {"C1–H2": 1.11}, "bader_charge_e": -0.4, "bader_charges_e": {"C1": -0.48, "H2": 0.08}, "work_function_eV": {"clean": 5.37, "with_it": 5.26}, "d_band_centre_of_the_bonded_atoms_when_clean_eV": -1.69, "largest_move_of_a_slab_atom_Å": 0.07, "wavenumbers_cm-1": "390 390 440 690 691 2880", "structure_Å": "C1 0.00 0.00 0.96; H2 0.00 0.00 2.07; Rh(s) 1.33 1.33 0.06; Rh(s) 1.33 -1.33 0.06; Rh(s) -1.33 1.33 0.06; Rh(s) -1.33 -1.33 0.06"}, "run_times": ["a search for a fragment's poses with the learned potential PET-MAD (82 atoms): 137 s on 16 vCPUs (Intel Xeon).", "relaxations with a learned potential, and not DFT (82 atoms): 6 s on one shared H100.", "rev-vdW-DF2 relaxation of a slab, 3 runs (80 to 82 atoms): 63 to 198 s each on 16 vCPUs (AMD EPYC, Intel Xeon).", "rev-vdW-DF2 single point on a slab, with a search for lower electronic states, 3 runs (80 to 82 atoms): 26 to 531 s each on 16 vCPUs (AMD EPYC).", "r²SCAN+rVV10 single point on a slab, with a search for lower electronic states, 2 runs (80 to 82 atoms): 309 to 591 s each on 16 vCPUs (Intel Xeon).", "optB88-vdW single point on a slab, with a search for lower electronic states, 2 runs (80 to 82 atoms): 61 to 98 s each on 16 vCPUs (AMD EPYC, Intel Xeon).", "RPBE single point on a slab, with a search for lower electronic states, 2 runs (80 to 82 atoms): 41 to 58 s each on 16 vCPUs (Intel Xeon).", "rev-vdW-DF2 force constants of an adsorbate by finite differences in the DFT code (82 atoms): 411 s on 16 vCPUs (Intel Xeon)."]}